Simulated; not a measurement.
{"formula": "Ca12Al14O33", "space_group": "I-4", "property": "the optical frequencies, with the atoms that move in each", "method": {"name": "lattice dynamics at Γ, starting from the crystal as relaxed in HSE06+D3", "program": "our DFT code", "run_in": "HSE06+D3", "as_run": ["Our DFT code calculated the vibrations at Γ by perturbation theory in HSE06+D3, for the relaxed crystal. The force constants come from a coarser k-mesh than usual, and are corrected by the change that r²SCAN shows between the two."], "in_general": "The harmonic frequencies at the zone centre of the primitive cell are calculated in the ground state's own method and magnetic order, for a metal or an insulator. They leave out the longitudinal shift, anharmonicity and the rest of the zone, so they can't show that a crystal is stable. Against 15 or more crystals' measurements, r²SCAN's and HSE06's highest frequency was typically 2 or 3% off, more if soft. Our DFT code gives the force constants, or VASP the forces on displaced atoms, from which our own scripts take them. The scripts impose the crystal's symmetry and the acoustic sum rule, and find the modes.", "caveats": ["The real crystal has an extra oxide ion in a sixth of its cages, at random. This is an ordered model of it."]}, "notes": ["Our DFT code calculated the vibrations at Γ by perturbation theory in HSE06+D3, for the relaxed crystal. The force constants come from a coarser k-mesh than usual, and are corrected by the change that r²SCAN shows between the two."], "caution": "Some of these results are doubtful; see the notes after them.", "structure": {"cell": {"a": 11.911, "c": 11.819}, "sites": [["Ca", "4e", 0, 0, 0.3214], ["Ca", "4f", 0, 0.5, 0.5154], ["Ca", "8g", 0.1102, 0.247, 0.1222], ["Ca", "8g", 0.136, 0.7546, 0.6232], ["Al", "2a", 0, 0, 0], ["Al", "2c", 0, 0.5, 0.25], ["Al", "8g", 0.0163, 0.7689, 0.8566], ["Al", "8g", 0.0183, 0.7305, 0.3924], ["Al", "8g", 0.126, 0.2504, 0.6258], ["O", "2b", 0, 0, 0.5], ["O", "8g", 0.0359, 0.1907, 0.7235], ["O", "8g", 0.0376, 0.3086, 0.5248], ["O", "8g", 0.059, 0.597, 0.3409], ["O", "8g", 0.0601, 0.8926, 0.9216], ["O", "8g", 0.0679, 0.3185, 0.9363], ["O", "8g", 0.0689, 0.1938, 0.3061], ["O", "8g", 0.1468, 0.7105, 0.8147], ["O", "8g", 0.154, 0.7793, 0.428]], "relaxed_in": "HSE06+D3", "starting_structure": "a calculated one from the Alexandria database"}, "values": {"lowest_optical_vibration_at_Γ_in_cm⁻¹": 5, "highest_vibration_at_Γ_without_the_longitudinal_shift_in_cm⁻¹": 954}, "notes_on_the_results": {"notes": ["Optical vibrations at Γ in cm⁻¹, each with the element that has the largest share of its kinetic energy: 5 (×2, 75% O), 67 (×2, 79% O), 71 (71% Ca), 98 (48% O), 119 (×2, 54% O), 135 (58% O), 136 (×2, 48% Ca), 141 (52% Ca), 145 (68% Ca), 152 (×2, 48% O), 156 (44% Ca), 157 (46% Ca), 160 (44% O), 160 (×2, 67% Ca), 163 (56% Ca), 169 (69% Ca), 173 (×2, 72% Ca), 176 (44% O), 180 (×2, 48% Ca), 182 (47% Ca), 183 (65% Ca), 187 (61% Ca), 190 (×2, 42% Ca), 190 (69% Ca), 192 (52% Ca), 196 (×2, 61% Ca), 209 (54% O), 210 (54% O), 210 (×2, 65% Ca), 216 (×2, 46% Ca), 222 (47% Ca), 225 (×2, 50% O), 237 (49% O), 240 (49% O), 240 (×2, 48% O), 246 (70% O), 252 (61% Ca), 254 (68% O), 256 (42% O), 258 (×2, 48% Ca), 268 (×2, 56% O), 269 (65% Ca), 271 (49% O), 273 (×2, 55% Ca), 275 (62% O), 277 (60% O), 278 (60% O), 281 (×2, 54% O), 287 (67% O), 289 (×2, 58% O), 294 (45% Ca), 301 (58% O), 303 (×2, 58% O), 304 (67% O), 312 (69% O), 315 (×2, 61% O), 316 (74% O), 323 (78% O), 326 (×2, 68% O), 333 (81% O), 343 (88% O), 349 (×2, 53% O), 352 (67% O), 357 (49% O), 359 (×2, 45% O), 361 (47% O), 368 (×2, 51% O), 370 (62% O), 383 (68% O), 389 (×2, 74% O), 395 (76% O), 396 (80% O), 406 (×2, 62% O), 412 (79% O), 417 (61% O), 421 (75% O), 424 (×2, 74% O), 426 (77% O), 429 (×2, 76% O), 435 (75% O), 445 (75% O), 452 (×2, 77% O), 453 (75% O), 453 (82% O), 458 (61% O), 467 (×2, 59% O), 520 (×2, 58% O), 528 (63% O), 532 (69% O), 536 (63% O), 557 (62% O), 577 (69% O), 589 (×2, 62% O), 590 (63% O), 594 (54% Al), 604 (×2, 50% Al), 611 (61% O), 621 (×2, 64% Al), 623 (59% Al), 635 (×2, 67% Al), 636 (53% Al), 646 (60% Al), 648 (70% Al), 661 (55% Al), 669 (×2, 62% Al), 792 (72% O), 802 (×2, 59% O), 803 (59% O), 835 (61% O), 835 (×2, 66% O), 840 (75% O), 845 (×2, 71% O), 846 (74% O), 858 (×2, 74% O), 864 (74% O), 872 (72% O), 874 (72% O), 874 (×2, 73% O), 875 (55% O), 900 (79% O), 907 (84% O), 908 (85% O), 908 (×2, 77% O), 915 (85% O), 921 (×2, 81% O), 937 (81% O), 939 (76% O), 951 (×2, 75% O), 954 (74% O). In a polar crystal these are the transverse frequencies.", "The lowest frequency is too near zero to tell whether the crystal would distort, since for such a vibration a real one under 20 cm⁻¹ can't be told from an imaginary one.", "Each element's frequency in cm⁻¹, if one of its atoms moved in every primitive cell, all in step, with the other atoms held, as a root mean square over sites and directions: Ca 241, Al 559 and O 537. The root mean square of all the frequencies at Γ, with the three acoustic ones as zero, is 497 cm⁻¹."], "on_the_method": {"caveats": ["The lowest frequency is too near zero to tell whether the crystal would distort, since for such a vibration a real one under 20 cm⁻¹ can't be told from an imaginary one."]}}, "run_times": {"this_calculation": ["Our DFT code, HSE06+D3 DFPT Γ-point phonons with their ground state (59 atoms, 4 k-points): 20 min on 32 vCPUs (AMD EPYC).", "Our DFT code, r²SCAN DFPT Γ-point phonons with their ground state, 2 runs (59 atoms): 72 s (4 k-points) and 7.0 min (3×3×3 k-mesh) on 16 vCPUs (AMD EPYC).", "Together these used 13 vCPU-hours."]}}